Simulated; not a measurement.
{"formula": "CaCoSi4O10", "space_group": "Ccce", "property": "orbital make-up of the electronic states", "method": {"name": "r²SCAN+U (U = 2.3 eV on Co), with Löwdin's projections of the states", "program": "our DFT code", "known_error": "In our tests on eleven compounds of Cr to Ni, VASP's U, which acts on other orbitals than our DFT code's, gave the d states 1 to 9 points more of the valence edge, in one made the lowest empty state another band's, and moved the d states' centre up by up to 0.4 eV and the anion's p down by up to 0.6 in the five where those were compared, while another choice of orbitals often changes a share by 10 to 60% of itself."}, "notes": ["Our DFT code projects the states on free atoms' orbitals, made orthogonal by Löwdin's method, and our own script averages over energy, so counts and shares are approximate.", "A shell's centre is the mean energy of the middle 80% of its filled states, over all its element's atoms, and its marks are the means around their 10% and 90% points. Its count includes its share of the bonds, so a formally empty shell has one too.", "What a shell has below the lowest energy that is counted, as in the 2s bands of N, O and F, is left out, so its count can be short.", "Energies are from the valence-band top, and states are counted down to −12 eV. A shell may have gaps between its marks, so its centre is a mean and needn't be a level. Weight in a distant band can pull a mark far out, and the centre too.", "The U lowers the filled states of the shell that it acts on and raises the empty ones, so these figures depend on its size.", "The shares of the highest filled and the lowest empty state are means over any states that are degenerate with them. Those within 0.3 eV can differ, since a flatter band nearby can outweigh that state.", "The rest of the states lies in shells that aren't named, such as most elements' outer s, or in no orbital, as between the atoms. Most metals' empty p shells aren't projected on, so their neighbours' counts and shares take in part of that weight.", "The empty d shell of Ca is projected on for the shares, and not for the counts.", "The d shell of Ca is wide enough to take in part of the neighbours' states, so its weight in the filled states can be too high.", "The remaining notes are on the crystal's structure and ground state.", "In our tests on oxides, the gap in r²SCAN with a U missed measured ones by 0.5 eV on average, and was about as often too wide as too narrow.", "r²SCAN+U can choose the wrong magnetic order, or give one to a crystal that really has none.", "With a U, an order of the d orbitals can distort a crystal far more than it really does."], "caution": "The crystal's structure or ground state is in some doubt; see the notes after the results.", "values": {"filled_shells": {"Co 3d": {"electrons_per_atom": 7.1, "centre_eV": -2.59, "lower_mark_eV": -5.2, "upper_mark_eV": -0.3}, "Si 3p": {"electrons_per_atom": 0.9, "centre_eV": -5.9, "lower_mark_eV": -8.6, "upper_mark_eV": -2.9}, "O 2p": {"electrons_per_atom": 5.2, "centre_eV": -3.91, "lower_mark_eV": -8.0, "upper_mark_eV": -1.6}}, "shares_within_0.3_eV_of_the_valence_band_top_percent": {"O 2p": 55, "Co 3d": 35, "Si 3p": 2, "Ca 3d": 1, "the rest": 7}, "shares_within_0.3_eV_of_the_conduction_band_bottom_percent": {"Co 3d": 82, "O 2p": 3, "Si 3p": 2, "Ca 3d": 1, "the rest": 12}, "shares_of_the_highest_filled_state_percent": {"O 2p": 58, "Co 3d": 35, "Si 3p": 2, "the rest": 6}, "shares_of_the_lowest_empty_state_percent": {"Co 3d": 64, "O 2p": 2, "Si 3p": 2, "the rest": 32}, "other_spins_edge_below_the_valence_band_top_eV": 0.33, "other_spins_edge_above_the_conduction_band_bottom_eV": 0.79, "top_and_bottom_have_opposite_spins": true}, "structure": {"origin_choice": 2, "cell": {"a": 10.416, "b": 10.444, "c": 15.131}, "sites": [["Ca", "8g", 0, 0.25, 0.0003], ["Co", "8h", 0.25, 0, 0.079], ["Si", "16i", 0.0396, 0.0371, 0.3529], ["Si", "16i", 0.2122, 0.2104, 0.8529], ["O", "8e", 0.294, 0.25, 0.25], ["O", "8f", 0, 0.0399, 0.25], ["O", "16i", 0.0744, 0.0728, 0.0818], ["O", "16i", 0.1024, 0.1024, 0.8742], ["O", "16i", 0.1475, 0.1474, 0.3725], ["O", "16i", 0.1783, 0.1762, 0.5809]], "relaxed_in": "r²SCAN+U (U = 2.3 eV on Co)", "starting_structure": "a calculated one from the Materials Project"}, "ground_state": {"method": "r²SCAN+U", "program": "our DFT code", "energy_above_hull_meV_per_atom": 33, "magnetic_order": "ferromagnetic", "kind_of_order_is_decided_in_this_method": false}, "notes_on_the_results": {"notes": ["The remaining notes are on the crystal's structure and ground state.", "The crystal's structure is within 0.1 Å of space group P4/ncc.", "The crystal's relaxation began in space group P4/ncc with 64 atoms in the primitive cell, and didn't keep that symmetry.", "The magnetic order is undecided, since the lowest states are too close to rank with confidence.", "The gap depends on the order: in r²SCAN+U and on the same k-points, another state, with opposed spins and no net moment, has a gap that is 0.09 eV wider.", "The electrons with a U may settle in several states, and this is the lowest that a search found in this cell."]}, "run_times": {"this_property": ["Our DFT code, r²SCAN+U single point with density of states, 2 runs (64 atoms, 48 k-points, 256-point k-mesh for the density of states, spin-polarised): 4.5 to 6.0 min each on 16 vCPUs (AMD EPYC).", "Of these, the runs added for the analysis of the shells (methods run: r²SCAN+U) used 72 vCPU-minutes.", "Of these, the runs added for the analysis of the band edges (methods run: r²SCAN+U) used 97 vCPU-minutes.", "A calculation may also rest on runs that weren't added for it."]}}